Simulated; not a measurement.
{"formula": "Yb2O2(CN2)", "space_group": "P-3m1", "property": "infrared spectrum", "method": {"name": "r²SCAN, from the harmonic vibrations at Γ and the Born charges, with those charges from Berry phases, and with the electronic permittivity in HSE06", "program": "dft", "known_error": "In our tests of r²SCAN on 200 measured infrared and Raman lines of 41 crystals, half of the frequencies were within 1.6% and nine in ten within 7%, soft ones worst, but no intensity was compared with a measurement; none of those tests was on a magnet."}, "notes": ["In our tests HSE06's electronic permittivity was 5% below the measured one in MnO, and 7 to 25% below PBEsol+U's in four oxides.", "By symmetry, the optical modes are 3A1g + 3Eg, seen in Raman spectra alone; and 3A2u + 3Eu, seen in infrared spectra alone.", "Only a few kinds of bond are examined in naming a mode's motion, so it may also stretch others.", "The lines are at their harmonic, transverse frequencies. Stability away from Γ wasn't calculated. Intensities are areas, averaged over directions and for a mole of the formula as it's written. A relative one has the largest as 100, and is null where symmetry forbids the line. Brackets give the direction of the field that is absorbed. Only the main shares of the kinetic energy are given.", "The values leave out spin–orbit coupling.", "The remaining notes are on the crystal's structure and ground state.", "r²SCAN binds trivalent Yb too weakly, by about 0.6 eV for each Yb atom beyond its usual error, and divalent YbCl₂ by 0.4, in our tests against measurement. It also puts Yb's filled 4f levels too high, which narrows the gap of a compound of divalent Yb or closes it.", "Beside the open 4f shell of trivalent Ce, Eu or Yb, the gap in r²SCAN usually opens at the 4f levels, and was 4 to 8 times too narrow in our tests on five oxides.", "r²SCAN can choose the wrong magnetic order, or give one to a crystal that really has none."], "caution": "The crystal's structure or ground state is in some doubt; see the notes after the results.", "structure": {"cell": {"a": 3.638, "c": 8.073}, "sites": [["Yb", "2d", "1/3", "2/3", 0.3226], ["C", "1a", 0, 0, 0], ["O", "2d", "1/3", "2/3", 0.6025], ["N", "2c", 0, 0, 0.1519]], "relaxed_in": "r²SCAN", "starting_structure": "a calculated one from the Materials Project"}, "values": {"infrared_active_lines": 6, "strongest_line_cm-1": 2126, "its_intensity_km_per_mol": 4233, "total_intensity_km_per_mol": 7831, "highest_polar_longitudinal_frequency_cm-1": 2246, "lines": [{"frequency_cm-1": 93, "symmetry": "Eg", "relative_intensity": null, "raman_active": true, "kinetic_energy": "Yb 90%"}, {"frequency_cm-1": 180, "symmetry": "A1g", "relative_intensity": null, "raman_active": true, "kinetic_energy": "Yb 99%"}, {"frequency_cm-1": 199, "symmetry": "Eu (⊥ c)", "relative_intensity": 14, "raman_active": false, "kinetic_energy": "N 60%, C 29%", "motion": "shifts CN₂ groups"}, {"frequency_cm-1": 213, "symmetry": "Eg", "relative_intensity": null, "raman_active": true, "kinetic_energy": "N 91%", "motion": "turns CN₂ groups"}, {"frequency_cm-1": 248, "symmetry": "A2u (∥ c)", "relative_intensity": 19, "raman_active": false, "kinetic_energy": "N 56%, C 21%", "motion": "shifts CN₂ groups"}, {"frequency_cm-1": 428, "symmetry": "Eu (⊥ c)", "relative_intensity": 36, "raman_active": false, "kinetic_energy": "O 92%", "motion": "stretches Yb–O"}, {"frequency_cm-1": 439, "symmetry": "A2u (∥ c)", "relative_intensity": 14, "raman_active": false, "kinetic_energy": "O 84%", "motion": "stretches Yb–O"}, {"frequency_cm-1": 488, "symmetry": "A1g", "relative_intensity": null, "raman_active": true, "kinetic_energy": "O 99%", "motion": "stretches Yb–O"}, {"frequency_cm-1": 489, "symmetry": "Eg", "relative_intensity": null, "raman_active": true, "kinetic_energy": "O 96%", "motion": "stretches Yb–O"}, {"frequency_cm-1": 643, "symmetry": "Eu (⊥ c)", "relative_intensity": 2, "raman_active": false, "kinetic_energy": "C 67%, N 33%", "motion": "bends CN₂ groups"}, {"frequency_cm-1": 1327, "symmetry": "A1g", "relative_intensity": null, "raman_active": true, "kinetic_energy": "N 100%", "motion": "stretches C–N symmetrically"}, {"frequency_cm-1": 2126, "symmetry": "A2u (∥ c)", "relative_intensity": 100, "raman_active": false, "kinetic_energy": "C 71%, N 29%", "motion": "stretches C–N antisymmetrically"}]}, "ground_state": {"method": "r²SCAN", "program": "dft", "energy_above_hull_meV_per_atom": 0, "magnetic_order": "ferromagnetic", "kind_of_order_is_decided_in_this_method": false}, "notes_on_the_results": {"notes": ["The Born charges, as means over directions and each element's atoms, are 3.81 for Yb, 1.70 for C, −2.49 for O and −2.17 for N. A line's dipole needn't follow from the mean Born charges, since their principal values run from −0.10 to 5.29 for C and from −4.17 to −1.18 for N.", "The remaining notes are on the crystal's structure and ground state.", "The magnetic order is undecided, since the lowest states are too close to rank with confidence.", "The gap depends on the order: in r²SCAN and on the same k-points, another state, with opposed spins and no net moment, has a gap that is 0.11 eV wider."]}, "run_times": {"this_property": ["r²SCAN finite-difference Γ-point phonons with their ground state (7 atoms, 500 k-points, spin-polarised): 2.4 min on 16 vCPUs (AMD EPYC).", "r²SCAN single point with Berry-phase polarisation (7 atoms, 500 k-points, spin-polarised): 44 s on 4 vCPUs (AMD EPYC).", "r²SCAN single point with Berry-phase polarisation, 7 runs (7 atoms, 500 k-points, spin-polarised): 43 to 88 s each on 16 vCPUs, summing to 6.2 min.", "HSE06 single point (7 atoms, 108 k-points, spin-polarised): 51 s on 16 vCPUs (AMD EPYC).", "HSE06 DFPT permittivity and Born charges with their ground state (7 atoms, 108 k-points, 144-point k-mesh for the field's response in a reduced basis, 400-point k-mesh for the sum of the electric susceptibility, 32-point k-mesh for the exact exchange in that response, spin-polarised): 50 min on 16 vCPUs (AMD EPYC).", "Together these used 16 vCPU-hours."]}}